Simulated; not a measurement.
{"film": "amorphous SiO₂ of ordinary density, built by bond switching", "guest": "Nb", "charge": "+1", "method": "Plane-wave PAW DFT in our DFT code, at Γ, in fixed periodic cells with one added atom of the guest. Many starts were proposed by a learned potential, and r²SCAN found every structure here, with a cutoff of 330 eV, coarse grids and a held total spin. Energies are single points at those structures, with a free spin and the program's search for lower electronic states, in r²SCAN, r²SCAN+rVV10 and PBEsol at 570 eV, and in HSE06 and DD-PBE0 at 510 eV. (The cutoffs are smooth, and the program's warnings quote their upper ends, 10% higher.) Another method may prefer another site, spin or path than r²SCAN's. DD-PBE0 is PBE0 with 1/ε∞ of exact exchange, here 0.47. A full shell with a wide gap was tested for a magnetic state only in r²SCAN. There is no spin–orbit coupling, and no thermal or zero-point term. A cell's highest filled and lowest empty Kohn–Sham levels are given where they lie at the guest, shifted for its images, which can put them outside the gap.", "cells": "The film is modelled by 5 periodic cells, with no surface, which were chosen from 12 for a low energy and a wide gap. Each was built from chosen groups, with no dangling bond, by Wooten, Winer and Weaire's bond switching on our own rough springs, at a chosen 2.2 g/cm³, so its chemistry is assumed, and a deposited film has more defects. The learned potential PET-MAD-S 1.6 then relaxed each, with or without a brief anneal, and kept whichever of 50 or more local disturbances lowered it, and r²SCAN+rVV10 relaxed it to zero stress. This record uses 2 of them.", "check_against_measurements": "This film and charge haven't been checked. In the method's main check, which it missed, singly charged ions' barriers in SiO₂ and As₂Se₃ were about a quarter too low. Six looser comparisons were from 56% too low to 31% too high, and four disputed or doubtful measurements were missed by factors of 2 to 9.", "known_errors": "Cells' barriers scatter by a median 21% of their mean. A missed chain leaves a barrier too high, and a missed site too low. Searched twice as hard from another seed, 11 barriers under 2.8 eV moved by a mean of 7% (37% at worst). Higher ones are usually too high: 11 moved by a mean of 12% (39% at worst), mostly downwards. The RPA, at r²SCAN's structures, differed from 113 full shells' barriers by a mean of 4%, and VASP's r²SCAN from 14 barriers by 1%. In cells four times as large, 9 barriers at charge +1 moved by a mean of 1.4%, and 3 other saddles weren't found again. Real films have rarer and deeper traps, and other defects, than a few small cells do.", "film_alone": {"atoms_in_a_cell": {"Si": 36, "O": 72}, "density_g_per_cm3": 2.27, "r²SCAN_permittivity_at_Γ_as_a_median_of_three_cells": {"static": 3.81, "optical": 2.13}, "gap_at_Γ_eV": {"r²SCAN": 6.45, "r²SCAN+rVV10": 6.32, "PBEsol": 5.72, "HSE06": 7.55, "DD-PBE0": 10.63}}, "definitions": "A cell's barrier is the highest top on the lowest chain of hops found that takes the guest from its lowest site to a site at least 10 Å away, and counts from the lowest site. The search, in r²SCAN, pulled the guest from the low sites in many directions, ran elastic bands between some of them, converged the saddles that mattered, and relaxed to both sides of each. The other methods were run only at the first site and r²SCAN's one or two highest tops, so they can miss their own highest. It's that atom's own barrier, with no field and no other defect. The charge is the whole cell's, and the barrier has no correction for its images. The film's strain energy is that of its atoms as they stand, with the guest taken away, over the untouched film. Its lasting change compares the last site with the first, each emptied and relaxed. Two of the film's atoms count as bonded up to 0.33 Å over their covalent radii's sum, unless both are Si, Ge, B or P and they share two or more N, O or C neighbours. A bond is listed as broken or made only if their distance also changes by over 0.5 Å, and a metal's contacts with metals, Si or Ge aren't listed.", "this_charge's_mean_energy_over_the_stablest_at_mid-gap_eV": {"r²SCAN": 0.0, "HSE06": 0.0}, "mean_barrier_eV": {"r²SCAN": 1.52, "r²SCAN+rVV10": 1.52, "PBEsol": 1.59, "HSE06": 1.47, "DD-PBE0": 1.38}, "methods_spread_percent_of_r²SCAN's": 14, "methods_agree_on_the_cells'_order": true, "rates": {"about": "log₁₀ of the rate a second of such a move, from each method's mean barrier, with an assumed prefactor of 10¹³ a second, no field, and the film and the charge unchanged. An error of 0.2 eV is 1.5 powers of ten at 400 °C.", "100 °C": {"r²SCAN": -7.5, "r²SCAN+rVV10": -7.5, "PBEsol": -8.5, "HSE06": -6.9, "DD-PBE0": -5.6, "r²SCAN's_slowest_and_fastest_cells": [-18.3, 3.1]}, "400 °C": {"r²SCAN": 1.6, "r²SCAN+rVV10": 1.6, "PBEsol": 1.1, "HSE06": 2.0, "DD-PBE0": 2.7, "r²SCAN's_slowest_and_fastest_cells": [-4.3, 7.5]}}, "by_cell": {"cell 1": {"search": "242 pulls and 28 bands met 64 sites and 22 converged saddles, in 5,455 force calls, of which the last 3,677 gained little or nothing.", "barrier_eV": {"r²SCAN": 0.73, "r²SCAN+rVV10": 0.74, "PBEsol": 0.9, "HSE06": 0.71, "DD-PBE0": 0.67}, "r²SCAN": {"lowest_site": {"film's_bonds_changed": "none", "neighbours_Å": "O 2.40, O 2.46, O 2.48, O 2.60", "guest's_Bader_charge_e": 0.92, "cell's_moment_μB": 4.0, "guest's_Hirshfeld_moment_μB": 3.49, "highest_filled_level": {"over_the_film's_valence_edge_eV": 2.9, "share_on_the_guest": 0.87}, "lowest_empty_level": {"over_the_film's_valence_edge_eV": 5.21, "share_on_the_guest": 0.43}, "film's_strain_energy_eV": 0.61, "atoms_within_3.6_Å_of_the_guest_xyz": "O -2.38 -0.20 -0.18; O 0.11 1.85 1.62; O 0.20 -1.93 -1.55; O 2.32 0.83 0.83; Si 1.58 1.39 2.21; Si -3.22 0.90 0.73; O -2.36 2.16 1.20; O 2.77 1.01 -1.78; Si -1.07 3.01 1.65"}, "highest_top": {"distance_from_the_lowest_site_Å": 3.6, "film's_bonds_changed_since_then": "none", "neighbours_Å": "O 2.28, O 2.79", "guest's_Bader_charge_e": 0.93, "cell's_moment_μB": 4.0, "guest's_Hirshfeld_moment_μB": 3.62, "highest_filled_level": {"over_the_film's_valence_edge_eV": 2.66, "share_on_the_guest": 0.83}, "lowest_empty_level": {"over_the_film's_valence_edge_eV": 4.05, "share_on_the_guest": 0.67}, "film's_strain_energy_eV": 0.5, "atoms_within_3.6_Å_of_the_guest_xyz": "O -1.34 -0.26 -1.83; O -1.50 2.33 0.32; O -0.33 2.19 -1.92; O 1.75 -2.12 -1.10; Si -1.19 1.11 -2.80; O -0.71 -2.75 -1.61; Si -1.83 -1.80 -2.27; Si -1.05 3.29 -0.96"}, "hops": [{"top_eV": 0.53, "top_is": "a site with next to no barrier beside it", "neighbours_at_the_top_Å": "O 2.24, O 2.28", "next_site_eV": 0.36, "neighbours_there_Å": "O 2.29, O 2.36, O 2.44, O 2.89", "guest_moves_Å": 2.5, "film's_largest_move_Å": 0.5, "lesser_sites_passed": 1}, {"top_eV": 0.73, "neighbours_at_the_top_Å": "O 2.28, O 2.79", "next_site_eV": 0.39, "neighbours_there_Å": "O 2.34, O 2.45, O 2.68", "guest_moves_Å": 3.0, "film's_largest_move_Å": 0.3, "lesser_sites_passed": 2}, {"top_eV": 0.61, "neighbours_at_the_top_Å": "O 2.30, O 2.32, O 2.83", "next_site_eV": 0.03, "neighbours_there_Å": "O 2.34, O 2.35, O 2.51, O 2.65", "guest_moves_Å": 1.7, "film's_largest_move_Å": 0.3}, {"top_eV": 0.71, "neighbours_at_the_top_Å": "O 2.37, O 2.40, O 2.85", "next_site_eV": 0.48, "neighbours_there_Å": "O 2.42, O 2.49, O 2.53", "guest_moves_Å": 2.7, "film's_largest_move_Å": 0.3, "lesser_sites_passed": 1}, {"top_eV": 0.7, "neighbours_at_the_top_Å": "O 2.40, O 2.52", "next_site_eV": 0.29, "neighbours_there_Å": "O 2.35, O 2.37, O 2.43", "guest_moves_Å": 2.3, "film's_largest_move_Å": 0.3, "lesser_sites_passed": 1}, {"top_eV": 0.56, "neighbours_at_the_top_Å": "O 2.37, O 2.38, O 2.68, O 2.76", "next_site_eV": 0.34, "neighbours_there_Å": "O 2.42, O 2.54, O 2.54, O 2.54", "guest_moves_Å": 1.4, "film's_largest_move_Å": 0.2}], "film's_bonds_changed_at_the_end": "none", "lasting_change_in_the_film_eV": 0.0}}, "cell 2": {"search": "600 pulls and 42 bands met 126 sites and 20 converged saddles, in 14,899 force calls, of which the last 7,269 gained little or nothing.", "barrier_eV": {"r²SCAN": 2.32, "r²SCAN+rVV10": 2.3, "PBEsol": 2.29, "HSE06": 2.23, "DD-PBE0": 2.08}, "r²SCAN": {"lowest_site": {"film's_bonds_changed": {"broken": {"Si–O": 1}}, "neighbours_Å": "O 1.93, O 2.44, O 2.51, O 2.52, Si 2.55", "guest's_Bader_charge_e": 1.6, "cell's_moment_μB": 2.0, "guest's_Hirshfeld_moment_μB": 1.65, "highest_filled_level": {"over_the_film's_valence_edge_eV": 2.32, "share_on_the_guest": 0.69}, "lowest_empty_level": {"over_the_film's_valence_edge_eV": 3.61, "share_on_the_guest": 0.74}, "film's_strain_energy_eV": 5.66, "atoms_within_3.6_Å_of_the_guest_xyz": "O -0.41 -0.19 -1.87; O -0.38 -1.91 1.46; O -2.31 -0.93 0.30; O 2.00 1.43 -0.59; Si 2.02 -1.51 -0.38; O -1.33 1.46 2.24; Si -2.01 -1.77 1.69; O -0.88 3.14 0.42; Si -1.41 -1.01 -2.85; Si 0.51 -3.26 0.98; O 2.01 -2.71 0.75; O 1.93 -2.27 -1.80; Si 3.44 0.85 0.05; O 3.47 -0.73 -0.31"}, "highest_top": {"distance_from_the_lowest_site_Å": 8.0, "film's_bonds_changed_since_then": {"made": {"Si–O": 1}}, "neighbours_Å": "O 2.21, O 2.23, O 2.32", "guest's_Bader_charge_e": 1.15, "cell's_moment_μB": 2.0, "guest's_Hirshfeld_moment_μB": 1.85, "highest_filled_level": {"over_the_film's_valence_edge_eV": 2.38, "share_on_the_guest": 0.5}, "lowest_empty_level": {"over_the_film's_valence_edge_eV": 3.55, "share_on_the_guest": 0.7}, "film's_strain_energy_eV": 1.97, "atoms_within_3.6_Å_of_the_guest_xyz": "O -2.11 -0.63 -0.24; O -1.31 1.51 -1.00; O 1.77 -1.50 0.02; Si -1.87 -1.39 1.34; Si -2.58 0.45 -1.33; O -0.83 -1.29 2.67; O 0.98 1.13 2.83; Si 1.23 -3.06 0.36; O -0.87 2.72 1.89; O 1.64 2.86 0.94; O 2.36 2.06 -1.45; O 0.03 -3.44 -0.62; Si 0.72 2.61 2.27; Si 3.39 -1.10 -0.30"}, "hops": [{"top_eV": 1.29, "neighbours_at_the_top_Å": "O 2.33, O 2.34, O 2.36, O 2.88", "next_site_eV": 0.9, "neighbours_there_Å": "O 2.33, O 2.34, O 2.42, O 2.59", "guest_moves_Å": 2.2, "film's_largest_move_Å": 1.1, "lesser_sites_passed": 1}, {"top_eV": 1.48, "top_is": "a site with next to no barrier beside it", "neighbours_at_the_top_Å": "O 2.38, O 2.45, O 2.51, O 2.53, O 2.68", "next_site_eV": 0.87, "neighbours_there_Å": "O 2.32, O 2.38, O 2.40", "guest_moves_Å": 2.1, "film's_largest_move_Å": 0.3, "lesser_sites_passed": 1}, {"top_eV": 1.62, "neighbours_at_the_top_Å": "O 2.32, O 2.35, O 2.77, O 2.80", "next_site_eV": 1.36, "neighbours_there_Å": "O 2.33, O 2.35, O 2.56, O 2.87", "guest_moves_Å": 3.7, "film's_largest_move_Å": 0.3, "lesser_sites_passed": 2}, {"top_eV": 1.64, "neighbours_at_the_top_Å": "O 2.28, O 2.36", "next_site_eV": 0.94, "neighbours_there_Å": "O 2.28, O 2.38, O 2.47, O 2.57", "guest_moves_Å": 2.1, "film's_largest_move_Å": 0.3}, {"top_eV": 2.32, "neighbours_at_the_top_Å": "O 2.21, O 2.23, O 2.32", "next_site_eV": 0.57, "neighbours_there_Å": "O 1.83, O 2.23, O 2.51, Si 2.63", "guest_moves_Å": 3.2, "film's_largest_move_Å": 1.3, "lesser_sites_passed": 2}], "film's_bonds_changed_at_the_end": {"broken": {"Si–O": 1}, "made": {"Si–O": 1}}, "lasting_change_in_the_film_eV": 0.0}}}, "doubts": ["Some of these results are doubtful; see the notes after them."], "notes_on_the_results": {"doubts": ["At the highest top in cell 2, the state in HSE06 and DD-PBE0 has a moment of about 4 μB, but the structure was found with 2.", "At the highest top in cell 2, the program questions the state or energy in HSE06 and DD-PBE0 (changed_orbitals)."]}, "run_times": ["further relaxations at one charge, in r²SCAN at the searches' cutoff, in our DFT code, 2 runs (109 atoms): 116 to 168 s each on one H100.", "a stretch of the search for hops, in r²SCAN at the searches' cutoff, in our DFT code, 3 runs (109 atoms): 1,596 to 3,150 s each on one H100.", "single points in r²SCAN, with the search for lower states, in our DFT code, 6 runs (108 to 109 atoms): 185 to 618 s each on 8 vCPUs (AMD EPYC 9755).", "single points in r²SCAN, then r²SCAN+rVV10, then PBEsol, with the search for lower states, in our DFT code, 5 runs (109 atoms): 227 to 474 s each on 8 vCPUs (AMD EPYC 9755).", "single points in HSE06, then DD-PBE0, with the search for lower states, in our DFT code, 5 runs (109 atoms): 35 to 67 s each on one H100.", "relaxations of the film with the guest taken out, in r²SCAN at the searches' cutoff, in our DFT code, 2 runs (108 atoms): 158 to 166 s each on 4 vCPUs (AMD EPYC 9755).", "bands that could complete a lower chain, in r²SCAN at the searches' cutoff, in our DFT code (109 atoms): 54 s on one H100."]}